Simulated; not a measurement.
{"formula": "KLiI2", "space_group": "Cmcm", "property": "relaxed structure and formation energy", "method": {"name": "r²SCAN+rVV10", "program": "our DFT code"}, "notes": ["A learned potential took the relaxation's first steps, and DFT finished it. No distortion of lower symmetry was looked for, except any that an order of spins or orbitals brings, so the crystal may be unstable against one.", "The values with spin–orbit coupling rest on a further run, with no atom moved. All the others leave it out. In our tests on six compounds, our DFT code and VASP differed by 0.01 eV per atom on average in the coupling's effect on the formation energy.", "The hull is built from a list of measured and predicted phases of these elements, in the same method. Most of those were relaxed by a learned potential and then loosely by DFT, which in a few left the potential's cell as it was.", "A label such as I1 counts that element's sites, in the structure's order.", "The formation energy is relative to bcc K, bcc Li and solid I₂.", "The gap of a halide in r²SCAN+rVV10 is typically 25 to 35% too narrow, by our tests.", "With spin–orbit coupling a gap in r²SCAN+rVV10 is usually too narrow, so it needn't be nearer the real one than the gap without."], "values": {"formation_energy_eV_per_atom": -1.517, "energy_above_hull_meV_per_atom": 13, "cohesive_energy_eV_per_atom": 2.88, "band_gap_eV": 4.48, "gap_is_direct": true, "least_direct_gap_eV": 4.48, "density_g_per_cm3": 3.41, "volume_Å3_per_atom": 36.47, "magnetic_order": "none", "formation_energy_with_spin_orbit_eV_per_atom": -1.502, "band_gap_with_spin_orbit_eV": 4.25, "least_direct_gap_with_spin_orbit_eV": 4.25, "dimensions_of_bonding": 3, "is_polar": false, "nearest_neighbours_Å": {"Li–I": 2.73, "K–I": 3.5}, "neighbours": {"K": "6 I (2 at 3.50 and 4 at 3.57 Å) [KI₆ trigonal prism]", "Li": "4 I (2 at 2.73 and 2 at 2.75 Å) [LiI₄ tetrahedron, angles 96 to 115°]", "I1": "2 Li at 2.75 Å (180° apart) and 4 K at 3.57 Å", "I2": "2 Li at 2.73 Å (115° apart) and 2 K at 3.50 Å"}, "lowest_mixture_of_other_formulas": [{"formula": "K2LiI3", "space_group": "Pnma", "share_of_atoms": 0.75, "formation_energy_eV_per_atom": -1.585, "structure_is_from": "Alexandria"}, {"formula": "LiI", "space_group": "Fm-3m", "share_of_atoms": 0.25, "formation_energy_eV_per_atom": -1.365, "structure_is_from": "the Materials Project"}], "energy_above_that_mixture_meV_per_atom": 13}, "structure": {"cell": {"a": 4.601, "b": 15.498, "c": 8.183}, "sites": [["K", "4c", 0, 0.3839, 0.25], ["Li", "4c", 0, 0.1184, 0.25], ["I", "4a", 0, 0, 0], ["I", "4c", 0, 0.7135, 0.25]], "relaxed_in": "r²SCAN+rVV10", "before_relaxation": {"source": "a calculated one, made by putting other elements into a structure from the Materials Project or the Crystallography Open Database and relaxing it with the learned potential PET-OMat", "space_group": "Cmcm", "cell": {"a": 4.648, "b": 15.87, "c": 8.413}, "sites": [["K", "4c", 0, 0.382, 0.25], ["Li", "4c", 0, 0.1152, 0.25], ["I", "4a", 0, 0, 0], ["I", "4c", 0, 0.7094, 0.25]]}}, "notes_on_the_results": {"notes": ["Through its 4 I, Li shares corners with 4 Li (Li–I–Li 115 to 180°). That count leaves out K.", "Another structure of this formula, one from Alexandria in space group Pnma, lies 12 meV per atom above the crystal.", "No moments survive from a start with parallel spins.", "The band gap is direct, at Γ."], "on_the_method": {"known_error": "On compounds with a large volume per atom in our tests, it missed measured formation enthalpies by 0.06 eV per atom and volumes by 1.7% on average. Its competing phases and elements may have used any of our builds. Put on one zero, their energies agreed within 0.13 meV per atom in nine of ten, but about one magnetic run in fifty ended in another state."}}, "run_times": {"relaxation_and_ground_state": ["The learned potential PET-MAD, first guess at the structure, which DFT may not use (8 atoms): 8 s on 4 vCPUs (AMD EPYC).", "Our DFT code, r²SCAN+rVV10 single point, 2 runs (8 atoms): 9 s (45 k-points, spin-polarised) and 10 s (24 k-points) on 4 vCPUs (Intel Xeon).", "Our DFT code, r²SCAN+rVV10 relaxation (8 atoms, 45 k-points, 5 steps): 13 s on 4 vCPUs (Intel Xeon).", "Our DFT code, r²SCAN+rVV10 relaxation (8 atoms, 144 k-points, 2 steps): 9 s on 16 vCPUs (Intel Xeon).", "Our DFT code, r²SCAN+rVV10 single point with band energies, 2 runs (8 atoms, 45 k-points): 6 s (bands at 4 k-points) and 10 s (bands at 45 k-points) on 4 vCPUs (Intel Xeon).", "Our DFT code, r²SCAN+rVV10+SOC single point with band energies, 2 runs (8 atoms, 24 k-points): 8 s (with a search for the band edges over many further k-points) and 9 s (bands at 9 k-points) on 16 vCPUs (Intel Xeon).", "Together these used 11 vCPU-minutes."]}}